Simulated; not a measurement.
{"series": "Sn adatoms on faces of Pt", "what_changes": "the face", "about": "These values are gathered from the members' own records, and the series may have further members that aren't given here. A pair of members is compared in the methods that have both. The methods disagree on it if two put it in opposite orders, each by more than any stated margin, and it's otherwise too close to tell if one is within that margin. Signs are counted likewise. A percentage is null where the mean size is within the margin. Agreement between methods doesn't show that they're right.", "quantities": [{"quantity": "barrier for hopping, in the easiest direction, in eV", "methods_and_checks": ["Plane-wave PAW in the DFT code. Sites and paths were searched on a learned potential that was corrected to each member's first method, and were converged in every semilocal one, while any hybrid's values are single points. A barrier for hopping is the highest saddle on the lowest route that was found from the adatom's lowest site to a copy of it, less that site's energy. On flat faces, mostly of metals, r²SCAN+rVV10's barriers have a median error of 26% against 87 measurements, which misses our mark of 20%."], "members": [{"member": "Pt(100)", "r²SCAN+rVV10": 0.857, "PBEsol": 0.853, "RPBE": 0.721}, {"member": "Pt(111)", "note": "Its own record lists a doubt.", "r²SCAN+rVV10": 0.19, "PBEsol": 0.177, "RPBE": 0.161}], "agreement": {"margin": 0.02, "all methods": {"on_each_member's_sign": {"agree": 2, "disagree": 0}, "on_each_pair's_order": {"agree": 1, "disagree": 0}}, "PBEsol against r²SCAN+rVV10": {"on_each_member's_sign": {"agree": 2, "disagree": 0}, "on_each_pair's_order": {"agree": 1, "disagree": 0}, "mean_difference": -0.0085, "mean_absolute_difference_as_percent_of_the_mean_size": 1.6, "mean_absolute_difference_in_changes_between_members_as_percent_of_their_mean_size": 1.3}, "RPBE against r²SCAN+rVV10": {"on_each_member's_sign": {"agree": 2, "disagree": 0}, "on_each_pair's_order": {"agree": 1, "disagree": 0}, "mean_difference": -0.0825, "mean_absolute_difference_as_percent_of_the_mean_size": 15.8, "mean_absolute_difference_in_changes_between_members_as_percent_of_their_mean_size": 16.0}}}, {"quantity": "adsorption energy, in eV", "methods_and_checks": ["Plane-wave PAW in the DFT code. Sites and paths were searched on a learned potential that was corrected to each member's first method, and were converged in every semilocal one, while any hybrid's values are single points. An adsorption energy is from the clean slab and the free atom, and is negative where the atom binds. Against 26 measured adsorption energies of metal atoms, nearly all on metals, r²SCAN+rVV10's median error is 26% (0.53 eV; always guessing the measured median gives 15%), and it binds too strongly in 21. That misses our mark of 10%."], "members": [{"member": "Pt(100)", "r²SCAN+rVV10": -6.17, "PBEsol": -6.158, "RPBE": -5.1}, {"member": "Pt(111)", "note": "Its own record lists a doubt.", "r²SCAN+rVV10": -5.444, "PBEsol": -5.407, "RPBE": -4.514}], "agreement": {"margin": 0.02, "all methods": {"on_each_member's_sign": {"agree": 2, "disagree": 0}, "on_each_pair's_order": {"agree": 1, "disagree": 0}}, "PBEsol against r²SCAN+rVV10": {"on_each_member's_sign": {"agree": 2, "disagree": 0}, "on_each_pair's_order": {"agree": 1, "disagree": 0}, "mean_difference": 0.0245, "mean_absolute_difference_as_percent_of_the_mean_size": 0.4, "mean_absolute_difference_in_changes_between_members_as_percent_of_their_mean_size": 3.4}, "RPBE against r²SCAN+rVV10": {"on_each_member's_sign": {"agree": 2, "disagree": 0}, "on_each_pair's_order": {"agree": 1, "disagree": 0}, "mean_difference": 1.0, "mean_absolute_difference_as_percent_of_the_mean_size": 17.2, "mean_absolute_difference_in_changes_between_members_as_percent_of_their_mean_size": 19.3}}}]}